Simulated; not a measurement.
{"formula": "MgGe2O5", "space_group": "P-1", "property": "point defect", "of": {"defect": "interstitial Ge"}, "method": {"name": "DD-RSH-CAM supercell at one k-point, with the atoms held where r²SCAN left them after a search in PBEsol, and corrected for its size", "program": "VASP 6.6.1, with our DFT code for the band gap and the permittivities, and pydefect 0.10.1 for the correction"}, "notes": ["Charges from +4 to 0 were calculated, in a supercell of 80 atoms whose images lie 9.6 Å apart. There, at one mean-value k-point, away from Γ, VASP relaxed 19 defect structures with PBEsol, and then, with r²SCAN, the best at each charge that the defect held. A relaxation stops, often at its first step in the second functional, once it is predicted to gain under 4 meV more in the first or 8 meV in the second, and that gain is counted. One that runs out of steps may have up to 50 meV left. The size correction (after Kumagai and Oba) uses a static permittivity of 10.5 to 12.9 by axis.", "Only its likeliest places were calculated, so a lower one may have been missed. Only the nearest neighbours are listed, so longer bonds may be left out.", "In our tests on nine oxides of Zn, Cd or main-group metals, DD-RSH-CAM's gap was always wider than the measured one, by 0.7 eV on average. So this gap may be too wide, and levels may lie nearer one edge or both than is given.", "The remaining notes are on the crystal's structure and ground state.", "The gap in r²SCAN is typically 20 to 30% too narrow, by our tests."], "caution": "Some of these results are doubtful; see the notes after them.", "values": {"host_band_gap_eV": 6.41, "stable_charges": [4, 2, 0], "further_charges_may_be_stable": true, "transition_levels": [{"charges": "+4/+2", "above_valence_band_eV": 4.32, "below_conduction_band_eV": 2.09}, {"charges": "+2/0", "above_valence_band_eV": 4.52, "below_conduction_band_eV": 1.89}]}, "structure": {"cell": {"a": 5.081, "b": 5.491, "c": 6.727, "alpha": 105.87, "beta": 97.64, "gamma": 111.55}, "sites": [["Mg", "2i", 0.3628, 0.7321, 0.2604], ["Ge", "1a", 0, 0, 0], ["Ge", "1b", 0, 0, 0.5], ["Ge", "2i", 0.3083, 0.678, 0.7593], ["O", "2i", 0.0087, 0.356, 0.1507], ["O", "2i", 0.1215, 0.9542, 0.2504], ["O", "2i", 0.2847, 0.8559, 0.5776], ["O", "2i", 0.3122, 0.359, 0.6218], ["O", "2i", 0.408, 0.1965, 0.0045]], "relaxed_in": "r²SCAN", "starting_structure": "a guess, made by putting other elements into another crystal's structure, and relaxing or resizing it with learned potentials"}, "ground_state": {"method": "r²SCAN", "program": "our DFT code", "energy_above_hull_meV_per_atom": 33, "magnetic_order": "none"}, "notes_on_the_results": {"notes": ["VASP then ran DD-RSH-CAM on six of the defect's structures and on the perfect cell, with the atoms held. Those are the states that were stable in r²SCAN or might become so, and the hybrid hasn't tested any other charge. The valence-band top is the perfect cell's highest level, moved by r²SCAN's step from its k-point to the true top, and the gap of 6.4 eV is DD-RSH-CAM's by our DFT code. DD-RSH-CAM's share of exact exchange falls from 100% at short range to 28% at long range, which is the inverse of the crystal's electronic permittivity, and is half way between at 0.3 Å.", "As the Fermi level rises through the gap, the defect's charge goes from +4 to +2, then 0. (+4/+2) lies 4.32 eV above the valence-band top and 2.09 eV below the conduction-band bottom. It takes more than one electron at once (negative U), and there the charge +3 lies 0.46 eV higher. (+2/0) lies 4.52 eV above the valence-band top and 1.89 eV below the conduction-band bottom. It takes more than one electron at once (negative U), and there the charge +1 lies 0.70 eV higher. No negative state was found to be stable in the gap.", "Counting from the valence-band top, the study from r²SCAN's energies, in HSE06's gap of 4.7 eV, has (+4/+3) at 2.88 eV; (+3/+2) at 2.88 eV; (+2/0) at 3.51 eV. That puts (+4/+3) 1.79 eV, (+3/+2) 1.78 eV and (+2/0) 1.15 eV below HSE06's conduction-band bottom. That study's energy at a charge of +3 isn't plain r²SCAN's, whose self-interaction tends to spread a carrier. The trapped electron's energy is taken from its orbital, as calculated in the same structure without that carrier. Not all of that study's levels are settled.", "At a charge of +2, it has 3 O at 1.83 to 1.95 Å. At a charge of 0, it has 3 O at 1.89 to 1.99 Å and 1 Ge at 2.28 Å. At a charge of +4, it has 6 O at 1.86 to 1.92 Å.", "At a charge of +2, DD-RSH-CAM leaves a force of 1.2 eV/Å, net of any in the perfect cell, on an atom, so that state might gain up to some tenths of an eV by relaxing. With self-interaction taken out, the study in r²SCAN traps an electron 1.79 eV from the conduction-band bottom, at a charge of +3. Methods can differ by half an eV or more on such a carrier, even on one structure.", "No run was made at a negative charge, since the search stops where PBEsol shows no level of the defect's own for more electrons, so such a state isn't ruled out.", "The remaining notes are on the crystal's structure and ground state.", "Learned potentials relaxed some other structures of this formula and put them higher, and DFT didn't calculate them, so one may still be lower."], "on_the_method": {"known_error": "This sort of defect wasn't checked systematically, but donors' levels deeper than 0.1 eV were 0.4 eV from measured ones on average, and anion vacancies' 0.2 eV."}}, "run_times": {"this_property": ["Our DFT code, r²SCAN DFPT permittivity and Born charges with their ground state (16 atoms, 60 k-points, further k-points of its own for the field's response): 16 s on 16 vCPUs (AMD EPYC).", "Our DFT code, RPA@r²SCAN dielectric matrix at one q-point with its ground state (16 atoms, 4 k-points, 676 empty bands, 150 eV screening cutoff): 12 s on 16 vCPUs (AMD EPYC).", "Our DFT code, DD-RSH-CAM single point (16 atoms, 48 k-points): 45 s on 16 vCPUs (AMD EPYC).", "Our DFT code, DD-RSH-CAM's screened stand-in single point with band energies (16 atoms, 48 k-points, bands at 1 k-point): 51 s on 16 vCPUs (AMD EPYC).", "Our DFT code, r²SCAN single point (16 atoms, 60 k-points): 7 s on 4 vCPUs (AMD EPYC).", "Our DFT code, HSE06 single point with band energies (16 atoms, 48 k-points, bands at 1 k-point): 63 s on 16 vCPUs (AMD EPYC).", "Our DFT code, r²SCAN single point with band energies (16 atoms, 120 k-points, bands at 4 k-points): 7 s on 16 vCPUs (AMD EPYC).", "Our DFT code, r²SCAN DFPT Γ-point phonons, permittivity and Born charges with their ground state (16 atoms, 60 k-points, further k-points of its own for the field's response): 37 s on 16 vCPUs (AMD EPYC).", "pydefect, finite-size charge corrections, 31 runs: 2 to 5 s each on 4 vCPUs (AMD EPYC), summing to 82 s.", "Its runs, timed or not, include those on the perfect crystal, and the semilocal search for the defect's structures."]}}